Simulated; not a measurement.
{"series": "The Σ11 (110)/(-7 -7 12)[1-10] asymmetric tilt boundary in bcc crystals", "what_changes": "the crystal", "about": "These values are gathered from the members' own records, and the series may have further members that aren't given here. A pair of members is compared in the methods that have both. The methods disagree on it if two put it in opposite orders, each by more than any stated margin, and it's otherwise too close to tell if one is within that margin. Signs are counted likewise. A percentage is null where the mean size is within the margin. Agreement between methods doesn't show that they're right.", "quantities": [{"quantity": "the boundary's energy, in J/m²", "methods_and_checks": ["DFT at 0 K in the DFT code, on the lowest form that a search with potentials found, but for any that was set aside. r²SCAN relaxed it, and PBEsol and RPBE are single points, scaled to their own bulk volumes. The parted faces keep the boundary's repeat, with no larger reconstruction, and may keep part of the boundary. This sort missed its lab check, of clean boundaries in metals. The median of three of our higher-energy boundaries stood for a polycrystal. The energies were measured hot, and ours are at 0 K. Works of separation are unchecked."], "members": [{"member": "Mo", "r²SCAN": 2.132, "PBEsol": 2.077, "RPBE": 1.903}, {"member": "W", "r²SCAN": 2.793, "PBEsol": 2.668, "RPBE": 2.481}], "agreement": {"margin": 0.02, "all methods": {"on_each_member's_sign": {"agree": 2, "disagree": 0}, "on_each_pair's_order": {"agree": 1, "disagree": 0}}, "PBEsol against r²SCAN": {"on_each_member's_sign": {"agree": 2, "disagree": 0}, "on_each_pair's_order": {"agree": 1, "disagree": 0}, "mean_difference": -0.09, "mean_absolute_difference_as_percent_of_the_mean_size": 3.7, "mean_absolute_difference_in_changes_between_members_as_percent_of_their_mean_size": 10.6}, "RPBE against r²SCAN": {"on_each_member's_sign": {"agree": 2, "disagree": 0}, "on_each_pair's_order": {"agree": 1, "disagree": 0}, "mean_difference": -0.271, "mean_absolute_difference_as_percent_of_the_mean_size": 11.0, "mean_absolute_difference_in_changes_between_members_as_percent_of_their_mean_size": 12.6}}}, {"quantity": "the work of separation, in J/m²", "methods_and_checks": ["DFT at 0 K in the DFT code, on the lowest form that a search with potentials found, but for any that was set aside. r²SCAN relaxed it, and PBEsol and RPBE are single points, scaled to their own bulk volumes. The parted faces keep the boundary's repeat, with no larger reconstruction, and may keep part of the boundary. This sort missed its lab check, of clean boundaries in metals. The median of three of our higher-energy boundaries stood for a polycrystal. The energies were measured hot, and ours are at 0 K. Works of separation are unchecked."], "members": [{"member": "Mo", "r²SCAN": 4.12, "PBEsol": 4.4, "RPBE": 3.55}, {"member": "W", "r²SCAN": 4.57, "PBEsol": 4.76, "RPBE": 3.96}], "agreement": {"margin": 0.04, "all methods": {"on_each_member's_sign": {"agree": 2, "disagree": 0}, "on_each_pair's_order": {"agree": 1, "disagree": 0}}, "PBEsol against r²SCAN": {"on_each_member's_sign": {"agree": 2, "disagree": 0}, "on_each_pair's_order": {"agree": 1, "disagree": 0}, "mean_difference": 0.235, "mean_absolute_difference_as_percent_of_the_mean_size": 5.4, "mean_absolute_difference_in_changes_between_members_as_percent_of_their_mean_size": 20.0}, "RPBE against r²SCAN": {"on_each_member's_sign": {"agree": 2, "disagree": 0}, "on_each_pair's_order": {"agree": 1, "disagree": 0}, "mean_difference": -0.59, "mean_absolute_difference_as_percent_of_the_mean_size": 13.6, "mean_absolute_difference_in_changes_between_members_as_percent_of_their_mean_size": 8.9}}}, {"quantity": "the excess volume, in Å³/Å²", "methods_and_checks": ["DFT at 0 K in the DFT code, on the lowest form that a search with potentials found, but for any that was set aside. r²SCAN relaxed it, and PBEsol and RPBE are single points, scaled to their own bulk volumes. The parted faces keep the boundary's repeat, with no larger reconstruction, and may keep part of the boundary. This sort missed its lab check, of clean boundaries in metals. The median of three of our higher-energy boundaries stood for a polycrystal. The energies were measured hot, and ours are at 0 K. Works of separation are unchecked."], "members": [{"member": "Mo", "r²SCAN": 0.25}, {"member": "W", "r²SCAN": 0.3}]}]}